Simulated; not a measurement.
{"formula": "Li2SrAg2Sb2", "space_group": "R-3m", "property": "band gap", "method": {"name": "HSE06, without phonons or spin–orbit coupling, but for the values that name the coupling", "program": "dft", "known_error": "In our tests HSE06 closed several narrow gaps, of up to 0.3 eV, and an optical one of 0.75 eV. A zero can also be false where the real crystal has a lower symmetry."}, "caution": "The crystal's structure or ground state is in some doubt; see the notes after the results.", "structure": {"cell": {"a": 4.721, "c": 25.264}, "sites": [["Li", "6c", 0, 0, 0.1381], ["Sr", "3a", 0, 0, 0], ["Ag", "6c", 0, 0, 0.4358], ["Sb", "6c", 0, 0, 0.2498]], "relaxed_in": "r²SCAN", "starting_structure": "a calculated one, made by putting other elements into a structure from the Materials Project or the Crystallography Open Database and relaxing it with the learned potential PET-OMat"}, "values": {"band_gap_eV": 0.0, "band_gap_with_spin_orbit_eV": 0.0}, "ground_state": {"method": "r²SCAN", "program": "dft", "energy_above_hull_meV_per_atom": 0, "band_gap_eV": 0.0, "band_gap_with_spin_orbit_eV": 0.0, "magnetic_order": "none"}, "notes_on_the_results": {"notes": ["The valence and conduction bands overlap, by at least 0.05 eV.", "When HSE06 is made self-consistent with spin–orbit coupling, any gap is still under 0.05 eV.", "The remaining notes are on the crystal's structure and ground state.", "The ground state's bands, in r²SCAN, touch or overlap only slightly, and that functional can close a real gap."]}, "run_times": {"this_property": ["HSE06 single point with band energies (7 atoms, 108 k-points, bands at 1 k-point): 9 s on 16 vCPUs (AMD EPYC).", "HSE06+SOC single point with band energies (7 atoms, 108 k-points, bands at 1 k-point): 2.9 min on 16 vCPUs (Intel Xeon).", "Together these used 48 vCPU-minutes."]}}